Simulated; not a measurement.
{"formula": "Ba3Al", "space_group": "Cmcm", "property": "plasma frequency and Fermi velocity", "method": {"name": "r²SCAN", "program": "The DFT code and BoltzTraP2 26.3.1", "known_error": "In our tests on 28 metals, its plasma frequencies missed the measured ones by 13% in the median and were mostly too high, most of all in the magnets Fe and FeSn, at 1.7 and 2.6 times the measured."}, "notes": ["BoltzTraP2 interpolated the bands from 570 irreducible k-points. The sums over the Fermi surface are at 300 K, without spin–orbit coupling. The plasma frequency is Drude's, unscreened. All electrons are taken to have one mean free path λ, which isn't calculated. Correlations that make electrons heavier are left out.", "These are the figures of the magnetic order that is given, and can change much with that order."], "caution": "The crystal's structure or ground state is in some doubt; see the notes after the results.", "structure": {"cell": {"a": 4.601, "b": 15.868, "c": 11.216}, "sites": [["Ba", "4c", 0, 0.0704, 0.25], ["Ba", "8f", 0, 0.3535, 0.0686], ["Al", "4c", 0, 0.741, 0.25]], "relaxed_in": "r²SCAN", "starting_structure": "a calculated one from the Alexandria database"}, "values": {"plasma_frequency_eV": 1.15, "rms_fermi_velocity_1e5_m_per_s": 1.92, "resistivity_times_mean_free_path_1e-16_ohm_m2": 76.2, "lowest_plasma_frequency_eV": 0.89, "highest_plasma_frequency_eV": 1.45, "resistivity_times_mean_free_path_along_best_axis_1e-16_ohm_m2": 53.2, "resistivity_times_mean_free_path_along_worst_axis_1e-16_ohm_m2": 114}, "ground_state": {"method": "r²SCAN", "program": "dft", "energy_above_hull_meV_per_atom": 61, "magnetic_order": "antiferromagnetic"}, "notes_on_the_results": {"notes": ["The plasma frequency is 1.45 eV along a, 1.04 along c and 0.89 along b, with a root mean square of 1.15. On their own k-mesh, these sums have 0.70 states per eV and atom at the Fermi level.", "The resistivity times λ is 53.2 × 10⁻¹⁶ Ω m² along a, 84.8 along c and 114 along b, with a harmonic mean of 76.2.", "The remaining notes are on the crystal's structure and ground state.", "DFT often gives a metal weak moments that the real one lacks, so this one's may not be real.", "In its magnetic order, a distortion shifts atoms by up to 0.03 Å, which is averaged out in the structure that is given."]}, "run_times": {"this_property": ["r²SCAN single point with band energies, 7 runs (16 atoms, 120 k-points, spin-polarised): from 58 s (bands at 32 k-points) to 2.7 min (bands at 320 k-points) on 16 vCPUs (AMD EPYC), summing to 13 min.", "BoltzTraP2, band interpolation and Boltzmann transport, 4 runs (16 atoms, 24 bands): from 4 s (32 irreducible k-points) to 7 s (570 irreducible k-points) on 4 vCPUs (AMD EPYC), summing to 20 s.", "Together these used 3.5 vCPU-hours."]}}